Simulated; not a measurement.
{"fragment": "RuF5", "formula": "RuF5", "covered_by": "H*, 16 in the cell, or 14.9 a nm²", "face": "RuAl(100)", "about": "Part of a network of reactions for the thermal atomic layer deposition of RuAl on itself. The slab was cut from the crystal at rev-vdW-DF2's lattice (a = 2.993 Å), and is 8.8 Å thick, with its lowest 57% of atoms held and Al outermost. In rev-vdW-DF2 it had the lowest surface energy of 8 endings of 5 low-index faces that aren't polar, each in its smallest cell, at chemical potentials midway between those of the film's equilibria with its two neighbouring solids. In rev-vdW-DF2's tests of this slab with Cl, CO and an adatom, a finer k-mesh than the energies' moved an energy of adsorption by up to 0.02 eV (0.9%), a wider cell (where the site was the same) by 0.02 eV (0.9%), and more held layers by 0.02 eV (1.2%), where the percentages are of those energies' mean size.", "method": "Plane-wave PAW DFT in our DFT code. rev-vdW-DF2 made the structures and vibrations, from starts that learned potentials proposed, and r²SCAN+rVV10, optB88-vdW and RPBE are single points on those structures. optB88-vdW is close kin to rev-vdW-DF2, so their agreement shows little. RPBE has no dispersion, so it binds large fragments too weakly, to the slab and to each other. A star marks what is adsorbed. Energies are electronic, with no zero-point energy unless they say so. PET-MAD ran with D3 dispersion. The slab is Al48Ru36, with its lowest 48 atoms held, in a cell of 1.07 nm² by 25 Å, with a dipole correction. Its k-mesh is 2×2 shifted for structures and 3×3 for energies, which are extrapolated from a Gaussian smearing of 0.2 eV. Each energy had a search for lower electronic states. rev-vdW-DF2's also tested for a magnet, and the other methods have spin only where it found one. In a bond or a structure the slab's atoms are marked (s) and the layer's (l), and z is from the slab's highest atom under the layer alone. Atoms count as bonded within 1.22 times the sum of their covalent radii plus 0.1 Å, and hollows of different stacking aren't told apart. Wavenumbers are with the slab held still, so by the reduced mass the stretch of a bond to one of its atoms is too low, by up to about half where that atom is much the lighter. The layer is held still too, so the stretch of a heavy atom's bond to one of its light atoms can be several times too low. The layer's copies are spectators, and whatever the equation names is added to them. Every structure has that same count, which stay whole on the slab but are arranged anew, and its energy is taken against the layer alone, as its own search arranged it, which needn't be the lowest way. What is added can squeeze the spectators into the rest of a small cell, which can cost more than on a wide face at this coverage. Only a metal atom that is added, bare or in a complex, may bond to spectators, and not if one of its ligands is their like. Any other bond to one counts as another species, and so as another step. Whether such a layer would form, or last at a process's temperature, isn't tested here.", "the_layer_alone_in_rev-vdW-DF2": {"copies_by_their_bonds": {"H to 1 Ru": 9, "H to 1 Al": 7}}, "known_errors": ["Against 9 binding energies of H, O and small molecules on Ru, Rh and Ir, derived from measurements, the mean absolute error was 0.33 eV (29% of the mean size) in rev-vdW-DF2, 0.49 (43%) in r²SCAN+rVV10, 0.33 (29%) in optB88-vdW and 0.29 (25%) in RPBE. In rev-vdW-DF2, all of them were too strong. RPBE's error is mostly that of NH₃ and two alkanes, which it binds too weakly or not at all. In rev-vdW-DF2, 7 differences between them of over 0.2 eV (0.61 on average) were 25% off, and 100% had the right sign. So rev-vdW-DF2 missed our pass mark (0.2 eV and 25%, with differences under 50% off and 85% right in sign). Trends between faces are barely tested. No measured case had a halogen, a precursor or a large ligand, or was on Mo or a compound.", "In all 26 whole reactions that were checked against tabulated enthalpies (of metal halides, carbonyls and RuO₄), all four methods put the way from the gaseous precursor to the film too far uphill, by a mean 1.6 to 1.9 eV a molecule (47% to 57% of the mean size). Their spread doesn't show this error, and how it's shared among the steps is unknown.", "That check is of clean faces. Among spectators only two values were checked, water's binding among O on Ru and CO's barrier to burning among O on Rh (with 0.44 of a layer, against the measured 0.5), and the mean absolute error was 0.18 eV (20% of the mean size) in rev-vdW-DF2, 0.33 (37%) in r²SCAN+rVV10, 0.18 (21%) in optB88-vdW and 0.27 (30%) in RPBE. These are too few for a pass.", "A lower arrangement may exist. A fragment that is no step's reactant has seldom had such a start.", "Of 161 random states and tops on covered faces, a search twice as long from another seed found one lower by over 0.1 eV for 29 (18%), by 1.12 eV at most, and only a higher one for 25. It found one for 1 of the 2 that had none.", "In 14 random cases with no spin in the narrower cells, VASP's r²SCAN+rVV10 gave the saddles' heights over their two ends within 0.008 eV of this program's on average (1.0% of their mean size), and 0.04 eV at worst."], "search": "The learned potential PET-MAD relaxed 56 starts, and then 32 changes to the lowest. The starts brought the free molecule down onto the layer or into a hole in it, or took its poses from the clean face, so a lower form may lie behind a barrier. Some were set aside, as it broke up (5 starts); two spectators came within bonding distance (1 start). Another learned potential relaxed the lowest again. DFT relaxed 3 of the proposed structures.", "reaction": "RuF5(g) → RuF5*", "its_energy_eV": {"covered": {"rev-vdW-DF2": -9.24, "r²SCAN+rVV10": -10.17, "optB88-vdW": -9.3, "RPBE": -7.74, "range": "2.43 eV, 27% of their mean size (0.93 eV without RPBE)", "signs": "agree"}}, "in_rev-vdW-DF2": {"bonded": "Ru to 4 Al and 1 Ru; F to 1 Al (×4)", "bonds_to_the_slab_Å": {"Ru1–Al(s)": [2.66, 2.67, 2.69, 2.69], "Ru1–Ru(s)": [3.12], "F2–Al(s)": [1.77], "F3–Al(s)": [1.77], "F4–Al(s)": [1.77], "F5–Al(s)": [1.76]}, "own_bonds_Å": {"Ru1–F2": 2.11, "Ru1–F3": 2.11, "Ru1–F4": 2.11, "Ru1–F5": 2.1, "Ru1–F6": 1.91}, "bader_charge_e": -2.93, "bader_charges_e": {"Ru1": 0.77, "F2": -0.78, "F3": -0.78, "F4": -0.78, "F5": -0.78, "F6": -0.56}, "work_function_eV": {"the_layer_alone": 5.46, "with_it": 6.55}, "to_the_nearest_spectators_Å": ["F4–H(l) 2.52", "F3–H(l) 2.52", "F2–H(l) 2.53"], "structure_Å": "Ru1 0.00 0.00 1.59; F2 0.36 -2.07 1.63; F3 -0.37 2.07 1.63; F4 2.07 0.38 1.63; F5 -2.06 -0.40 1.64; F6 0.02 0.00 3.49; Ru(s) -0.02 0.00 -1.54; Al(s) -0.43 2.01 -0.14; Al(s) 1.99 0.41 -0.14; Al(s) -2.04 -0.38 -0.13; Al(s) 0.38 -2.00 -0.13; H(l) 4.11 0.83 0.22; H(l) 1.65 2.55 0.20; H(l) 0.80 -4.12 0.22"}, "notes": ["So that value says nothing of the layer's effect, and isn't given."], "run_times": ["a search for a fragment's layers with the learned potential PET-MAD (109 atoms): 948 s on 16 vCPUs (AMD EPYC).", "anneals by molecular dynamics, and relaxations with a learned potential, and not DFT (100 atoms): 87 s on one shared H100.", "relaxations with a learned potential, and not DFT, 2 runs (100 to 106 atoms): 1 s each on one shared H100.", "rev-vdW-DF2 relaxation of a slab in our DFT code, 8 runs (100 to 106 atoms): 38 to 345 s each on 16 vCPUs (AMD EPYC, Intel Xeon).", "rev-vdW-DF2 single point on a slab in our DFT code, with a search for lower electronic states, 5 runs (100 to 106 atoms): 16 to 375 s each on 16 vCPUs (AMD EPYC, Intel Xeon).", "a search for a fragment's poses with the learned potential PET-MAD (90 atoms): 1,112 s on 16 vCPUs (Intel Xeon).", "a search for a fragment's poses among spectators with the learned potential PET-MAD (106 atoms): 894 s on 16 vCPUs (AMD EPYC).", "r²SCAN+rVV10 single point on a slab in our DFT code, with a search for lower electronic states, 3 runs (100 to 106 atoms): 105 to 394 s each on 16 vCPUs (AMD EPYC, Intel Xeon).", "optB88-vdW single point on a slab in our DFT code, with a search for lower electronic states, 3 runs (100 to 106 atoms): 35 to 59 s each on 16 vCPUs (AMD EPYC, Intel Xeon).", "RPBE single point on a slab in our DFT code, with a search for lower electronic states, 3 runs (100 to 106 atoms): 28 to 37 s each on 16 vCPUs (AMD EPYC).", "rev-vdW-DF2 force constants of an adsorbate by finite differences in our DFT code (106 atoms): 1,023 s on 16 vCPUs (Intel Xeon).", "rev-vdW-DF2 relaxation with a molecule's height held in our DFT code, with the learned potential PET-MAD choosing the steps (106 atoms): 1,004 s on 16 vCPUs (Intel Xeon).", "rev-vdW-DF2 single point on a slab in our DFT code, with a search for lower electronic states (106 atoms): 316 s on 32 vCPUs (Intel Xeon).", "r²SCAN+rVV10 single point on a slab in our DFT code, with a search for lower electronic states (106 atoms): 387 s on 32 vCPUs (AMD EPYC).", "optB88-vdW single point on a slab in our DFT code, with a search for lower electronic states (106 atoms): 134 s on 32 vCPUs (AMD EPYC).", "RPBE single point on a slab in our DFT code, with a search for lower electronic states (106 atoms): 111 s on 32 vCPUs (AMD EPYC)."]}